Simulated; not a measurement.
{"formula": "YScWO6", "space_group": "P-31c", "property": "elastic stiffness", "method": {"name": "r²SCAN, from the stresses under strains of about 1% with the atoms relaxed, at 0 K", "program": "dft", "known_error": "In our tests of r²SCAN on semiconductors and insulators without moments, the bulk modulus was typically 6% from the measured one (167 crystals), and the shear modulus 4%, mostly too high (57)."}, "notes": ["The constants are the independent ones, in Voigt's notation, with x along a and y in the plane of a and b.", "The first three moduli are a polycrystal's, as Hill's means of Reuss's and Voigt's bounds, and they give the sound speeds and the Debye temperature. The hydrostatic bulk modulus is a single crystal's, in the limit of zero pressure. The minimum conductivity is Cahill's estimate of what vibrations alone would carry in the same solid fully disordered, at high temperature, and isn't the crystal's.", "An elastically stable crystal can still have unstable vibrations.", "The values leave out spin–orbit coupling.", "The remaining notes are on the crystal's structure and ground state.", "In a wide-gap oxide of Ti, V, Nb, Ta, Mo or W, the gap in r²SCAN is typically 0 to 15% below the measured edge of absorption, by our tests.", "With spin–orbit coupling a gap in r²SCAN is usually too narrow, so it needn't be nearer the real one than the gap without."], "structure": {"cell": {"a": 5.259, "c": 9.581}, "sites": [["Y", "2b", 0, 0, 0], ["Sc", "2c", "1/3", "2/3", 0.25], ["W", "2d", "2/3", "1/3", 0.25], ["O", "12i", 0.0248, 0.3685, 0.6385]], "relaxed_in": "r²SCAN", "starting_structure": "a calculated one from the Alexandria database"}, "values": {"bulk_modulus_GPa": 157, "shear_modulus_GPa": 75.0, "young_modulus_GPa": 194, "poisson_ratio": 0.29, "elastically_stable": true, "elastic_constants_GPa": {"C11": 303, "C12": 139, "C13": 104, "C33": 177, "C44": 80.9, "C15": 18.9}, "density_g_per_cm3": 5.99, "hydrostatic_bulk_modulus_GPa": 149, "bulk_modulus_bounds_GPa": [149, 164], "shear_modulus_bounds_GPa": [72.2, 77.9], "universal_anisotropy_index": 0.49, "bulk_over_shear_modulus": 2.09, "young_moduli_along_x_y_z_GPa": [209, 209, 129], "linear_compressibilities_along_x_y_z_per_TPa": [1.29, 1.29, 4.14], "longitudinal_sound_speed_km_per_s": 6.55, "transverse_sound_speed_km_per_s": 3.54, "mean_sound_speed_km_per_s": 3.95, "debye_temperature_K": 503, "minimum_lattice_thermal_conductivity_W_per_m_K": 1.4}, "ground_state": {"method": "r²SCAN", "program": "dft", "energy_above_hull_meV_per_atom": 33, "magnetic_order": "none"}, "run_times": {"this_property": ["r²SCAN relaxation in a fixed cell for the elastic constants, 5 runs (18 atoms, 108 k-points): from 4 s (2 steps) to 25 s (6 steps) on 16 vCPUs, summing to 75 s."]}}